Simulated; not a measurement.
{"formula": "C14H12F2N2O3", "space_group": "P-1", "property": "effective masses", "method": {"name": "r²SCAN+rVV10 without spin–orbit coupling or phonons, as the bare bands' conductivity masses, averaged over each edge's carriers at 300 K", "program": "The DFT code and BoltzTraP2 26.3.1"}, "notes": ["A carrier's mass is the harmonic mean over directions.", "The distance to the next band is the least at one k-point, among the states within 0.1 eV of the edge.", "A density-of-states mass gives the effective density of states at 300 K, and can lie under the conductivity mass where a band isn't parabolic.", "Values are capped at 50 mₑ. A heavier mass is only rough, and the interpolation's noise can make it far too light.", "Coordinates of k are in the reciprocal axes of the conventional cell.", "The remaining notes are on the crystal's structure and ground state.", "In a crystal of molecules, the gap in r²SCAN+rVV10 was typically 35 to 45% narrower than by G₀W₀ in our tests."], "caution": "Some of these results are doubtful; see the notes after them.", "values": {"electron_mass_mₑ": 26, "electron_masses_by_direction_mₑ": {"at 8° from [1−1−1]": 14, "at 18° from [01−1]": 31, "at 15° from the normal to the bc plane": "over 50"}, "electron_density_of_states_mass_mₑ": 13, "effective_density_of_conduction_states_at_300_K_per_cm3": 1.2e+21, "conduction_bottom_at": "near k = (0.31, 0.44, 0.61)", "distance_to_the_next_conduction_band_eV": 0.1, "hole_mass_mₑ": 25, "hole_masses_by_direction_mₑ": {"at 14° from [1−10]": 9.5, "at 12° from a": "over 50", "at 4° from the normal to the ab plane": "over 50"}, "hole_density_of_states_mass_mₑ": 14, "effective_density_of_valence_states_at_300_K_per_cm3": 1.3e+21, "valence_top_at": "zone-boundary point k = (0, 0.5, 0.5)", "distance_to_the_next_valence_band_eV": 0.01}, "structure": {"cell": {"a": 6.542, "b": 9.35, "c": 11.635, "alpha": 66.03, "beta": 84.68, "gamma": 76.06}, "sites": [["C", "2i", 0.0143, 0.1773, 0.1053], ["C", "2i", 0.0548, 0.0846, 0.8032], ["C", "2i", 0.0738, 0.0186, 0.187], ["C", "2i", 0.1674, 0.7633, 0.9673], ["C", "2i", 0.2393, 0.0268, 0.8738], ["C", "2i", 0.2685, 0.2928, 0.4623], ["C", "2i", 0.2843, 0.4506, 0.7978], ["C", "2i", 0.2959, 0.8664, 0.9558], ["C", "2i", 0.3247, 0.2313, 0.3719], ["C", "2i", 0.3127, 0.8147, 0.5729], ["C", "2i", 0.3722, 0.7509, 0.4826], ["C", "2i", 0.4145, 0.3044, 0.5365], ["C", "2i", 0.4392, 0.3867, 0.7112], ["C", "2i", 0.4622, 0.8238, 0.6457], ["H", "2i", 0.0057, 0.2105, 0.7429], ["H", "2i", 0.0955, 0.5619, 0.1131], ["H", "2i", 0.2198, 0.9763, 0.2396], ["H", "2i", 0.1465, 0.8566, 0.5869], ["H", "2i", 0.177, 0.4115, 0.6253], ["H", "2i", 0.2026, 0.229, 0.3162], ["H", "2i", 0.2539, 0.5286, 0.9947], ["H", "2i", 0.2562, 0.7401, 0.4283], ["H", "2i", 0.3553, 0.5713, 0.1017], ["H", "2i", 0.3398, 0.1071, 0.8659], ["H", "2i", 0.4388, 0.8194, 1.0117], ["H", "2i", 0.4136, 0.873, 0.7162], ["O", "2i", 0.0924, 0.4698, 0.7804], ["O", "2i", 0.3697, 0.4712, 0.8803], ["O", "2i", 0.3699, 0.6493, 0.2723], ["N", "2i", 0.2191, 0.5956, 0.0507], ["N", "2i", 0.3353, 0.3707, 0.6235], ["F", "2i", 0.0622, 0.3454, 0.4827], ["F", "2i", 0.1383, 0.2793, 0.0924]], "relaxed_in": "r²SCAN+rVV10", "starting_structure": "a measured one from the Crystallography Open Database"}, "ground_state": {"method": "r²SCAN+rVV10", "program": "dft", "energy_above_hull_meV_per_atom": 252, "magnetic_order": "none"}, "notes_on_the_results": {"notes": ["The conduction band comes within 0.02 eV of its bottom at the zone-boundary point k = (0, 0.5, 0.5) too.", "Electrons, whose edge lies at a point near k = (0.31, 0.44, 0.61): 14.1 mₑ at 8° from [1−1−1], 30.7 at 18° from [01−1] and 88 at 15° from the normal to the bc plane, with a harmonic mean of 26.1. Their band comes within 0.02 eV of that edge at the zone-boundary point k = (0, 0.5, 0.5), where the gap counts as direct. Their density-of-states mass, with all bands and valleys, is 13.1 mₑ. At the edge's own wavevector, the next band lies 0.22 eV higher. Among the states within 0.1 eV of the edge, that vertical distance falls to about 0.10 eV.", "Holes, whose edge lies at the zone-boundary point k = (0, 0.5, 0.5): 9.49 mₑ at 14° from [1−10], 79 at 12° from a and 550 at 4° from the normal to the ab plane, with a harmonic mean of 25.0. Their density-of-states mass, with all bands and valleys, is 14.2 mₑ. At the edge's own wavevector, the next band lies 0.10 eV lower. Among the states within 0.1 eV of the edge, that vertical distance falls to about 0.01 eV.", "A check of the slopes at some points suggests that the interpolation makes the holes about 8% too heavy.", "The remaining notes are on the crystal's structure and ground state.", "Its volume ends 8% smaller than in the measured structure from which it began. The calculation leaves out thermal and zero-point expansion."], "on_the_method": {"known_error": "We have no test on crystals of molecules or on bands as narrow as its electrons' and holes', whose masses depend strongly on the functional, and whose real carriers often hop as small polarons."}}, "run_times": {"this_property": ["r²SCAN+rVV10 single point with band energies, 5 runs (66 atoms, 24 k-points): from 15 s (bands at 55 k-points) to 86 s (bands at 320 k-points) on 16 vCPUs, summing to 3.5 min.", "BoltzTraP2, band interpolation and Boltzmann transport (66 atoms, 6 bands, 199 irreducible k-points): 2 s on 4 vCPUs (AMD EPYC).", "Together these used 56 vCPU-minutes."]}}